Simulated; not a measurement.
{"formula": "Ca3YZr2N6", "space_group": "C2/m", "property": "magnetic ground state among collinear orders", "method": {"name": "r²SCAN", "program": "dft", "known_error": "On metals with no moment on V to Ni or in an f shell in our tests, it told rightly whether a magnet has a net moment or is an antiferromagnet in 4 of 7, gave moments to 7 of 18 that have no magnetic order, and made weak magnets' moments several times too large. Its competing phases and elements may have used any of our builds. Put on one zero, their energies agreed within 0.13 meV per atom in nine of ten, but about one magnetic run in fifty ended in another state."}, "values": {"magnetic_order": "none", "kind_of_order_is_decided_in_this_method": true, "net_moment_μB_per_formula_unit": 0.0}, "structure": {"cell": {"a": 5.837, "b": 10.113, "c": 5.951, "beta": 109.12}, "sites": [["Ca", "2a", 0, 0, 0], ["Ca", "4g", 0, 0.333, 0], ["Y", "2d", 0, 0.5, 0.5], ["Zr", "4h", 0, 0.167, 0.5], ["N", "4i", 0.2243, 0, 0.7207], ["N", "8j", 0.2477, 0.3253, 0.7189]], "relaxed_in": "r²SCAN", "starting_structure": "a calculated one from the Alexandria database"}, "ground_state": {"method": "r²SCAN", "program": "dft", "energy_above_hull_meV_per_atom": 60}, "notes_on_the_results": {"notes": ["No lower state came from starting with parallel spins.", "The ground state's Fermi level lies about 0.5 eV below a gap of about 1.2 eV, with 1 hole between them for every 12 atoms."]}}